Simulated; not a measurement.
{"formula": "Zr6Co5Ir", "space_group": "Cmmm", "property": "relaxed structure and formation energy", "method": {"name": "r²SCAN", "program": "dft", "known_error": "On magnetic metals in our tests, it missed measured formation enthalpies by 0.08 eV per atom and volumes by 2% on average. Its competing phases and elements may have used any of our builds. Put on one zero, their energies agreed within 0.13 meV per atom in nine of ten, but about one magnetic run in fifty ended in another state."}, "notes": ["A learned potential took the relaxation's first steps, and DFT finished it. No distortion of lower symmetry was looked for, except any that an order of spins or orbitals brings, so the crystal may be unstable against one.", "The values with spin–orbit coupling rest on a further run, with no atom moved and the spins started along c. All the others leave it out.", "The hull is built from a list of measured and predicted phases of these elements, in the same method. Most of those were relaxed by a learned potential and then loosely by DFT, which in a few left the potential's cell as it was.", "In our tests the cohesive energies of 22 transition metals missed by 0.4 eV per atom on average, and a compound carries its elements' errors in proportion.", "The states at the Fermi level are averaged over about 0.1 eV.", "A label such as Zr1 counts that element's sites, in the structure's order.", "The formation energy is relative to ω-Zr (lower in r²SCAN than its usual form), ferromagnetic fcc Co (lower in r²SCAN than its usual form) and fcc Ir.", "Our list of phases has no other structure of this formula, so none was compared.", "r²SCAN puts the magnetic metals Cr, Fe and Co too low in energy beside many of their compounds, so one that has been made can seem unstable, most of all where that element is among its competing phases. In our tests, the formation energies of CoSb, Co₂P, Zr₂Co, HfCo₂, FeGe, FeSi and Cr₃Si lay about 0.1 to 0.2 eV per atom above measured ones, but those of Pt's alloys with Cr or Fe (CrPt₃, FePt, FePt₃ and Fe₃Pt) lay about as far below.", "r²SCAN can give a metal moments that are too large, or that the real one lacks, and can choose the wrong order."], "values": {"formation_energy_eV_per_atom": -0.439, "energy_above_hull_meV_per_atom": 0, "cohesive_energy_eV_per_atom": 5.85, "band_gap_eV": 0.0, "states_at_fermi_level_per_eV_per_atom": 0.55, "unenhanced_sommerfeld_coefficient_mJ_per_K2_per_mol_of_atoms": 1.29, "density_g_per_cm3": 8.52, "volume_Å3_per_atom": 16.8, "magnetic_order": "ferromagnetic", "kind_of_order_is_decided_in_this_method": true, "net_moment_μB_per_formula_unit": 5.88, "formation_energy_with_spin_orbit_eV_per_atom": -0.44, "band_gap_with_spin_orbit_eV": 0.0, "states_at_fermi_level_with_spin_orbit_per_eV_per_atom": 0.54, "dimensions_of_bonding": 3, "is_polar": false, "nearest_neighbours_Å": {"Zr–Co": 2.76, "Zr–Ir": 2.81}, "neighbours": {"Zr1": "6 Co (2 at 2.76, 2 at 2.78 and 2 at 2.81 Å), 2 Ir at 2.81 Å and 6 Zr (1 at 3.17, 4 at 3.24 and 1 at 3.28 Å)", "Zr2": "7 Co at 2.78 to 2.81 Å, 1 Ir at 2.82 Å and 6 Zr at 3.19 to 3.25 Å", "Co1": "8 Zr (4 at 2.78 and 4 at 2.81 Å), 4 Co at 3.21 Å and 2 Ir at 3.23 Å", "Co2": "8 Zr (2 at 2.76 and 6 at 2.79 Å) and 6 Co (2 at 3.21, 2 at 3.23 and 2 at 3.26 Å)", "Co3": "8 Zr (2 at 2.78, 4 at 2.80 and 2 at 2.81 Å), 4 Co (2 at 3.22 and 2 at 3.23 Å) and 2 Ir at 3.23 Å", "Ir": "8 Zr (4 at 2.81 and 4 at 2.82 Å) and 6 Co at 3.23 Å"}, "lowest_mixture_of_other_formulas": [{"formula": "ZrCo", "space_group": "Pm-3m", "share_of_atoms": 0.667, "formation_energy_eV_per_atom": -0.318, "structure_is_from": "the Materials Project"}, {"formula": "Zr2CoIr", "space_group": "Fm-3m", "share_of_atoms": 0.333, "formation_energy_eV_per_atom": -0.649, "structure_is_by_analogy": true}], "energy_above_that_mixture_meV_per_atom": -11}, "structure": {"cell": {"a": 4.559, "b": 13.694, "c": 6.459}, "sites": [["Zr", "4k", 0, 0, 0.2457], ["Zr", "8n", 0, 0.3315, 0.2483], ["Co", "2b", 0.5, 0, 0], ["Co", "4i", 0, 0.1651, 0], ["Co", "4j", 0, 0.1668, 0.5], ["Ir", "2c", 0.5, 0, 0.5]], "relaxed_in": "r²SCAN", "before_relaxation": {"source": "a calculated one from the Alexandria database", "space_group": "Cmmm", "cell": {"a": 4.532, "b": 13.591, "c": 6.497}, "sites": [["Zr", "4k", 0, 0, 0.2447], ["Zr", "8n", 0, 0.3313, 0.2476], ["Co", "2b", 0.5, 0, 0], ["Co", "4i", 0, 0.1649, 0], ["Co", "4j", 0, 0.1671, 0.5], ["Ir", "2c", 0.5, 0, 0.5]]}}, "run_times": {"relaxation_and_ground_state": ["The learned potential PET-OMat, first guess at the structure, which DFT may not use (12 atoms): 12 s on 4 vCPUs (Intel Xeon).", "r²SCAN single point, 2 runs (12 atoms): 13 s (48 k-points, spin-polarised) and 16 s (216 k-points, light settings) on 4 vCPUs (AMD EPYC).", "r²SCAN single point, 31 runs (spin-polarised): from 9 s (12 atoms, 216 k-points, light settings) to 60 s (24 atoms, 150 k-points, light settings) on 16 vCPUs (AMD EPYC), summing to 13 min.", "r²SCAN relaxation, 2 runs (spin-polarised, 5 steps): 19 s (12 atoms, 192 k-points) and 37 s (24 atoms, 96 k-points) on 16 vCPUs (AMD EPYC).", "r²SCAN single point with band energies (12 atoms, 432 k-points, bands at 214 k-points, spin-polarised): 24 s on 16 vCPUs (AMD EPYC).", "r²SCAN single point with density of states (12 atoms, 135 k-points, 1,080-point k-mesh for the density of states, spin-polarised): 21 s on 16 vCPUs (AMD EPYC).", "r²SCAN+SOC single point with density of states (12 atoms, 135 k-points, 1,080-point k-mesh for the density of states): 70 s on 16 vCPUs (AMD EPYC).", "Together these used 4.3 vCPU-hours."]}}